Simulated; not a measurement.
{"formula": "Ba3Rh(CN)3", "space_group": "P6_3/m", "property": "band gap under pressure", "method": {"name": "r²SCAN, from cells of slightly less and more volume with the shape and atoms relaxed, at 0 K", "program": "dft", "known_error": "In our tests of r²SCAN on nine mostly stiff crystals without moments, the gap's dE/d ln V was on average 1.0 eV from the measured one and its dE/dP 7 meV per GPa, though a soft crystal's error per GPa can be many times that."}, "caution": "Some of these results are doubtful; see the notes after them.", "structure": {"cell": {"a": 9.269, "c": 5.818}, "sites": [["Ba", "6h", 0.3755, 0.0688, 0.25], ["Rh", "2c", "1/3", "2/3", 0.25], ["C", "6h", 0.1458, 0.698, 0.25], ["N", "6h", 0.0286, 0.7244, 0.25]], "relaxed_in": "r²SCAN", "starting_structure": "a calculated one from the Materials Project"}, "values": {"gap_slope_with_pressure_meV_per_GPa": 0.4, "gap_slope_with_log_volume_eV": -0.02, "least_direct_gap_slope_with_log_volume_eV": -1.66, "hydrostatic_bulk_modulus_GPa": 52.5}, "ground_state": {"method": "r²SCAN", "program": "dft", "energy_above_hull_meV_per_atom": 0, "band_gap_eV": 0.55, "magnetic_order": "none"}, "notes_on_the_results": {"notes": ["With 2% less and more volume (steps of 0.02 in ln V), and the shape and atoms relaxed, the pressure changes by +1.09 and −1.00 GPa, which is a bulk modulus of 52.5 GPa. Each 1% of volume changes a by 0.32% and c by 0.36%.", "The r²SCAN gap changes by +2 meV when squeezed and by +1 meV when stretched, so dE/d ln V is −0.02 eV and dE/dP is 0.4 meV per GPa. The two sides differ, so that slope is rough.", "The least direct gap changes by +34 meV when squeezed and by −32 meV when stretched, so its dE/d ln V is −1.66 eV and its dE/dP is 31.7 meV per GPa.", "A slope of under 1 eV in the volume is within the method's error, so even its sign is unsure.", "The remaining notes are on the crystal's structure and ground state.", "At its size, the gap in r²SCAN is typically 20 to 40% too narrow, by our tests, and can be under half the real one."]}, "run_times": {"this_property": ["r²SCAN relaxation in a fixed cell, 5 runs (20 atoms, 112 k-points): from 8 s (1 step) to 23 s (6 steps) on 16 vCPUs (AMD EPYC), summing to 78 s.", "r²SCAN single point with band energies, 3 runs (20 atoms, 96 k-points, bands at 35 k-points): 9 to 11 s each on 16 vCPUs (AMD EPYC), summing to 29 s.", "Together these used 29 vCPU-minutes."]}}